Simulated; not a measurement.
{"formula": "CaTaO2N", "space_group": "Pmc2_1", "property": "relaxed structure and ground state", "method": {"name": "optB88-vdW", "program": "VASP 6.6.1", "in_general": "The crystal is relaxed with density functional theory in VASP, a plane-wave PAW code, using optB88-vdW, a nonlocal van der Waals functional, with spin. DFT starts from a learned potential's guess (PET-MAD or PET-OMat) where that lies near the starting structure, and from the starting structure too where the guess goes far. A few collinear magnetic orders are tried wherever a moment survives, and the relaxation keeps the starting symmetry unless such an order lowers it. All this is at 0 K, for perfectly ordered crystals, without zero-point energy, spin–orbit coupling or a Hubbard U. VASP gives the energies, forces and stresses, and our own optimiser moves the atoms and the cell, with the stress corrected for the finite cutoff.", "caveats": ["The real crystal has O and N mixed. This is an ordered model of it."]}, "structure": {"cell": {"a": 7.82, "b": 5.566, "c": 5.688}, "sites": [["Ca", "2a", 0, 0.2338, 0], ["Ca", "2b", 0.5, 0.2578, 0.0883], ["Ta", "4c", 0.2543, 0.2646, 0.5499], ["O", "2a", 0, 0.3343, 0.5555], ["O", "2b", 0.5, 0.1497, 0.5061], ["O", "4c", 0.2009, 0.0397, 0.2395], ["N", "4c", 0.2975, 0.4626, 0.8224]], "relaxed_in": "optB88-vdW", "starting_structure": "a calculated one from the Materials Project", "before_relaxation": {"space_group": "Pmc2_1", "cell": {"a": 7.858, "b": 5.597, "c": 5.715}, "sites": [["Ca", "2a", 0, 0.2321, 0], ["Ca", "2b", 0.5, 0.2577, 0.0868], ["Ta", "4c", 0.2541, 0.2654, 0.5494], ["O", "2a", 0, 0.332, 0.5555], ["O", "2b", 0.5, 0.1533, 0.5084], ["O", "4c", 0.202, 0.0376, 0.2414], ["N", "4c", 0.296, 0.4643, 0.8212]]}}, "values": {"volume_Å3_per_atom": 12.38, "density_g_per_cm3": 7.16, "formation_energy_eV_per_atom": -2.697, "band_gap_eV": 1.68, "least_direct_gap_eV": 1.71, "magnetic_order": "none"}, "notes_on_the_results": {"notes": ["Relaxed CaTaO₂N: space group Pmc2_1, 20 atoms in the primitive cell, 12.38 Å³ per atom, 7.16 g/cm³", "Neighbours: Ca1 has 6 O at 2.34 to 2.64 Å and 2 N at 2.84 Å [2 more O at 3.18 to 3.21 Å]. Ca2 has 4 O (1 at 2.32, 1 at 2.45 and 2 at 2.77 Å) and 4 N (2 at 2.47 and 2 at 2.59 Å). Ta has 2 N at 1.93 and 2.02 Å and 4 O at 2.03 to 2.20 Å [TaN₂O₄ octahedron, angles 84 to 96°]. O1 and O2 have 2 Ta at 2.03 to 2.04 Å (141 to 158° apart) and 2 Ca at 2.32 to 2.59 Å. O3 has 2 Ta at 2.05 and 2.20 Å and 3 Ca (1 at 2.34, 1 at 2.64 and 1 at 2.77 Å). N has 2 Ta at 1.93 and 2.02 Å (156° apart) and 3 Ca (1 at 2.47, 1 at 2.59 and 1 at 2.84 Å). The shortest Ca–Ta distance is 3.25 Å, Ta–Ta 3.84 Å and Ca–Ca 3.86 Å.", "Formation energy: −2.697 eV per atom, from fcc Ca (space group Fm-3m), bcc Ta (space group Im-3m), O₂ molecules and N₂ molecules.", "Magnetism: no moments survive from a start with parallel spins.", "Band gap (optB88-vdW): 1.68 eV, indirect, from the zone-boundary point k = (0.5, 0, 0) to Γ. The least direct gap is 1.71 eV, at Γ. Here k is in the reciprocal axes of the conventional cell."]}, "run_times": {"this_calculation": ["The learned potential PET-MAD, first guess at the structure, which DFT may not use (20 atoms): 10 s on 4 vCPUs (AMD EPYC).", "VASP, optB88-vdW single point, 2 runs (20 atoms): 1.8 min (90 k-points) and 20 min (24 k-points, spin-polarised, light settings) on 32 vCPUs (AMD EPYC).", "The learned potential PET-OMat, finite-difference Hessian to precondition DFT's relaxation (20 atoms): 10 s on 4 vCPUs (AMD EPYC).", "VASP, optB88-vdW relaxation (20 atoms, 24 k-points, 4 steps): 3.5 min on 32 vCPUs (AMD EPYC).", "VASP, optB88-vdW single point with band energies (20 atoms, 36 k-points, bands at 110 k-points): 5.8 min on 32 vCPUs (AMD EPYC).", "Together these used 17 vCPU-hours."]}}